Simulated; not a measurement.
{"formula": "Na2SmBiSe4", "space_group": "P2/m", "property": "band gap", "method": {"name": "HSE06, without phonons or spin–orbit coupling, but for the values that name the coupling", "program": "Our DFT code (and our DFT code for the ground state's spin–orbit coupling)", "known_error": "In our tests on 56 compounds of Tl, Pb or Bi, HSE06 without spin–orbit coupling missed the measured gap by 0.5 eV on average, and was usually too wide."}, "notes": ["Real 4f levels can lie within the gap, and absorb light below it.", "In our tests on 16 gaps under 4 eV, HSE06 with the coupling was 0.2 eV narrower than measured on average, and it can be 1 eV narrower in an ionic crystal.", "Coordinates of k are in the reciprocal axes of the conventional cell.", "The remaining notes are on the crystal's structure and ground state.", "Sm is calculated as trivalent, with its 4f electrons held in the core, so their moment and levels are left out. Its PAW file is pslibrary's, regenerated with an added f projector that was set by agreement with VASP.", "Sm's empty 4f level may really lie below the conduction band, and narrow the gap."], "values": {"band_gap_eV": 2.23, "gap_type": "indirect", "valence_top_at": "zone-boundary point k = (0, 0.5, 0)", "conduction_bottom_at": "zone-boundary point k = (0.5, 0, 0)", "least_direct_gap_eV": 2.47, "least_direct_gap_at": "zone-boundary point k = (0.5, 0, 0)", "band_gap_with_spin_orbit_eV": 1.78, "least_direct_gap_with_spin_orbit_eV": 1.99}, "structure": {"cell": {"a": 7.271, "b": 4.185, "c": 7.319, "beta": 109.28}, "sites": [["Na", "1a", 0, 0, 0], ["Na", "1e", 0.5, 0.5, 0], ["Sm", "1f", 0, 0.5, 0.5], ["Bi", "1g", 0.5, 0, 0.5], ["Se", "2m", 0.2448, 0, 0.7382], ["Se", "2n", 0.2513, 0.5, 0.259]], "relaxed_in": "r²SCAN+rVV10", "starting_structure": "a calculated one from the Alexandria database"}, "ground_state": {"method": "r²SCAN+rVV10", "program": "Our DFT code, and our DFT code for spin–orbit coupling", "energy_above_hull_meV_per_atom": 2, "band_gap_eV": 1.98, "band_gap_with_spin_orbit_eV": 1.53, "magnetic_order_without_4f_moments": "none"}, "notes_on_the_results": {"notes": ["The gap with spin–orbit coupling is HSE06's, less the 0.45 eV that the coupling takes from the gap in r²SCAN+rVV10 on this structure. That is only an estimate. The least direct gap with it is estimated in the same way. HSE06 itself wasn't run with the coupling, which the build that ran it can't add with 4f electrons in the core.", "The remaining notes are on the crystal's structure and ground state.", "The earlier builds can't add it with PAW files that hold 4f electrons in the core. The two runs' gaps are 1.53 eV with the coupling and 1.98 eV without it, and the gap that is given adds that change to the ground state's own."]}, "run_times": {"this_property": ["Our DFT code, HSE06 single point with band energies (8 atoms, 48 k-points, bands at 7 k-points): 2.7 min on 16 vCPUs (Intel Xeon)."]}}